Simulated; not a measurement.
{"formula": "HfPdAgIn", "space_group": "F-43m", "property": "relaxed structure and formation energy", "method": {"name": "r²SCAN", "program": "dft", "known_error": "On alloys and other crystals with few anions or none in our tests, it missed measured formation enthalpies by 0.05 eV per atom and volumes by 1.5% on average. Its competing phases and elements may have used any of our builds. Put on one zero, their energies agreed within 0.13 meV per atom in nine of ten, but about one magnetic run in fifty ended in another state."}, "notes": ["A learned potential took the relaxation's first steps, and DFT finished it. No distortion of lower symmetry was looked for, except any that an order of spins or orbitals brings, so the crystal may be unstable against one.", "The values with spin–orbit coupling rest on a further run, with no atom moved. All the others leave it out.", "The hull is built from a list of measured and predicted phases of these elements, in the same method. Most of those were relaxed by a learned potential and then loosely by DFT, which in a few left the potential's cell as it was.", "In our tests the cohesive energies of 22 transition metals missed by 0.4 eV per atom on average, and a compound carries its elements' errors in proportion.", "The states at the Fermi level are averaged over about 0.1 eV.", "Our list of phases has no other structure of this formula, so none was compared."], "structure": {"cell": {"a": 6.625}, "sites": [["Hf", "4a", 0, 0, 0], ["Pd", "4c", 0.25, 0.25, 0.25], ["Ag", "4d", 0.75, 0.75, 0.75], ["In", "4b", 0.5, 0.5, 0.5]], "relaxed_in": "r²SCAN", "before_relaxation": {"source": "a calculated one from the Alexandria database", "space_group": "F-43m", "cell": {"a": 6.674}, "sites": [["Hf", "4a", 0, 0, 0], ["Pd", "4c", 0.25, 0.25, 0.25], ["Ag", "4d", 0.75, 0.75, 0.75], ["In", "4b", 0.5, 0.5, 0.5]]}}, "values": {"formation_energy_eV_per_atom": -0.408, "energy_above_hull_meV_per_atom": 49, "cohesive_energy_eV_per_atom": 4.34, "band_gap_eV": 0.0, "states_at_fermi_level_per_eV_per_atom": 0.36, "unenhanced_sommerfeld_coefficient_mJ_per_K2_per_mol_of_atoms": 0.85, "density_g_per_cm3": 11.59, "volume_Å3_per_atom": 18.18, "magnetic_order": "none", "formation_energy_with_spin_orbit_eV_per_atom": -0.407, "band_gap_with_spin_orbit_eV": 0.0, "states_at_fermi_level_with_spin_orbit_per_eV_per_atom": 0.36, "dimensions_of_bonding": 3, "is_polar": false, "nearest_neighbours_Å": {"Ag–In": 2.87, "Hf–Pd": 2.87, "Pd–In": 2.87}, "neighbours": {"Hf": "4 Pd at 2.87 Å, 4 Ag at 2.87 Å and 6 In at 3.31 Å", "Pd": "4 Hf at 2.87 Å, 4 In at 2.87 Å and 6 Ag at 3.31 Å", "Ag": "4 In at 2.87 Å, 4 Hf at 2.87 Å and 6 Pd at 3.31 Å", "In": "4 Pd at 2.87 Å, 4 Ag at 2.87 Å and 6 Hf at 3.31 Å"}, "lowest_mixture_of_other_formulas": [{"formula": "HfPdIn", "space_group": "P-62c", "share_of_atoms": 0.536, "formation_energy_eV_per_atom": -0.609, "structure_is_by_analogy": true}, {"formula": "Ag7In", "space_group": "Fm-3m", "share_of_atoms": 0.286, "formation_energy_eV_per_atom": -0.032, "structure_is_from": "Alexandria"}, {"formula": "Hf2Pd2In", "space_group": "P4_2/mnm", "share_of_atoms": 0.179, "formation_energy_eV_per_atom": -0.685, "structure_is_from": "the Materials Project"}], "energy_above_that_mixture_meV_per_atom": 49}, "notes_on_the_results": {"notes": ["The formation energy is relative to hcp Hf, fcc Pd (ferromagnetic in r²SCAN, unlike the real metal; the moments lower that metal by about 10 meV per Pd atom), fcc Ag and tetragonal In.", "No lower state came from starting with parallel or opposed spins."]}, "run_times": {"relaxation_and_ground_state": ["The learned potential PET-MAD, first guess at the structure, which DFT may not use (4 atoms): 10 s on 4 vCPUs (AMD EPYC).", "r²SCAN single point, 8 runs: from 5 s (4 atoms, 432 k-points, light settings) to 21 s (8 atoms, 256 k-points, spin-polarised, light settings) on 4 vCPUs (AMD EPYC), summing to 78 s.", "r²SCAN relaxation, 2 runs (4 atoms, 4 steps): 8 s (8×8×8 k-mesh) and 23 s (14×14×14 k-mesh) on 4 vCPUs (AMD EPYC).", "r²SCAN single point with band energies (4 atoms, 9×9×9 k-mesh, bands at 108 k-points): 13 s on 4 vCPUs (AMD EPYC).", "r²SCAN single point with density of states (4 atoms, 12×12×12 k-mesh): 14 s on 4 vCPUs (AMD EPYC).", "r²SCAN+SOC single point with density of states (4 atoms, 12×12×12 k-mesh): 12 s on 16 vCPUs (AMD EPYC).", "Together these used 13 vCPU-minutes."]}}